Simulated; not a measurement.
{"formula": "Cd3Zn2TeSe4", "space_group": "Imm2", "property": "Seebeck coefficient against doping and temperature", "of": {"carriers": "holes"}, "method": {"name": "Boltzmann equation at a constant relaxation time, on r²SCAN's bands with spin–orbit coupling and without rVV10", "program": "The DFT code and BoltzTraP2 26.3.1", "known_error": "In our tests on 18 doped crystals with gaps under 1 eV in r²SCAN, it missed 76 measured coefficients by 24 μV/K in the median, and nine in ten by under 100. Our checks add no k-points between the lines that a note describes, so a value can occasionally be off by several times what they show, above all where many bands cross near an edge, as in a supercell."}, "notes": ["Each mass is that of one parabolic band with as many holes and the same conductivity or Seebeck coefficient. Those are of the holes alone, and count the undoped crystal's own among them.", "While one sign of carrier conducts, the coefficient depends on how the relaxation time changes with energy, and not on its length. The second set of values has scattering in proportion to the density of states, which in doped crystals missed measurements by more, nearly always falling short, and sometimes had the wrong sign.", "The highest power factor is sought among the dopings of 10¹⁷ to 10²¹ per cm³ that give the coefficient the carriers' own sign, and leave the Fermi level within 0.5 eV of the gap.", "Doping only moves the Fermi level in the static crystal's bands, which is crude at 10²¹ per cm³. Phonon drag and polarons are left out, and whether the crystal can be so doped or so heated isn't calculated.", "The remaining notes are on the crystal's structure and ground state.", "Without spin–orbit coupling, a narrow gap in r²SCAN+rVV10 of a compound of Sb, Te, Hg or Tl can be too wide as well as too narrow."], "caution": "Some of these results are doubtful; see the notes after them.", "structure": {"cell": {"a": 4.215, "b": 21.477, "c": 5.929}, "sites": [["Cd", "2a", 0, 0, 0], ["Cd", "4d", 0, 0.3863, 0.0332], ["Zn", "4d", 0, 0.2042, 0.0311], ["Te", "2b", 0, 0.5, 0.804], ["Se", "4d", 0, 0.1101, 0.8001], ["Se", "4d", 0, 0.2904, 0.7558]], "relaxed_in": "r²SCAN+rVV10", "starting_structure": "a calculated one, made by putting other elements into a structure from the Materials Project or the Crystallography Open Database and relaxing it with the learned potential PET-OMat"}, "values": {"net_doping_per_cm3": [1e+18, 1e+19, 1e+20, 1e+21], "seebeck_coefficient_microvolt_per_K": {"300 K": [504, 307, 119, 17], "600 K": [570, 372, 177, 32], "900 K": [486, 410, 215, 50]}, "seebeck_coefficient_with_scattering_by_density_of_states_microvolt_per_K": {"300 K": [461, 271, 106, 9], "600 K": [537, 348, 156, 13], "900 K": [-278, 354, 188, 21]}, "seebeck_coefficient_by_axis_microvolt_per_K": {"a": {"300 K": [505, 308, 119, 18], "600 K": [571, 373, 178, 31], "900 K": [560, 411, 215, 45]}, "b": {"300 K": [376, 181, 80, 176], "600 K": [496, 354, 231, 238], "900 K": [-572, 446, 455, null]}, "c": {"300 K": [499, 303, 118, -7], "600 K": [565, 367, 172, 17], "900 K": [286, 398, 205, 54]}}, "conductivity_over_relaxation_time_1e18_per_ohm_m_s": {"300 K": [0.056, 0.55, 5.2, 30], "600 K": [0.049, 0.49, 4.7, 29], "900 K": [0.05, 0.44, 4.2, 28]}, "conductivity_over_relaxation_time_by_axis_1e18_per_ohm_m_s": {"a": {"300 K": [0.15, 1.5, 14, 84], "600 K": [0.13, 1.3, 13, 80], "900 K": [0.13, 1.2, 11, 75]}, "b": {"300 K": [0.00067, 0.0055, 0.017, 0.45], "600 K": [0.0003, 0.0027, 0.021, 1.1], "900 K": [0.0052, 0.0042, 0.04, null]}, "c": {"300 K": [0.019, 0.19, 1.7, 6.9], "600 K": [0.016, 0.16, 1.5, 7.0], "900 K": [0.019, 0.14, 1.3, 7.1]}}, "undoped_seebeck_coefficient_microvolt_per_K": {"600 K": -428, "900 K": -292}, "undoped_seebeck_coefficient_with_scattering_by_density_of_states_microvolt_per_K": {"600 K": -666, "900 K": -443}, "undoped_seebeck_coefficient_by_axis_microvolt_per_K": {"a": {"600 K": -98, "900 K": -47}, "b": {"600 K": -735, "900 K": -516}, "c": {"600 K": -621, "900 K": -437}}, "undoped_conductivity_over_relaxation_time_1e18_per_ohm_m_s": {"600 K": 0.0017, "900 K": 0.038}, "undoped_conductivity_over_relaxation_time_by_axis_1e18_per_ohm_m_s": {"a": {"600 K": 0.0022, "900 K": 0.049}, "b": {"600 K": 0.0014, "900 K": 0.032}, "c": {"600 K": 0.0015, "900 K": 0.034}}, "undoped_carriers_of_each_sign_per_cm3": {"600 K": 6000000000000000.0, "900 K": 1.5e+17}, "fermi_level_below_the_valence_band_top_eV": {"300 K": [-0.09, -0.02, 0.06, 0.36], "600 K": [-0.23, -0.11, 0.03, 0.35], "900 K": [-0.38, -0.21, -0.01, 0.34]}, "conductivity_mass_in_electron_masses": {"300 K": [0.5, 0.51, 0.55, 0.93], "600 K": [0.57, 0.57, 0.6, 0.96], "900 K": [0.64, 0.64, 0.67, 1.0]}, "seebeck_mass_in_electron_masses": {"300 K": [1.1, 1.1, 0.96, 0.57], "600 K": [0.91, 0.9, 0.85, 0.54], "900 K": [0.82, 0.81, 0.78, 0.56]}, "highest_power_factor_over_relaxation_time_1e10_W_per_m_K2_s": {"300 K": 8.0, "600 K": 15, "900 K": 20}, "doping_at_that_power_factor_per_cm3": {"300 K": 5e+19, "600 K": 1e+20, "900 K": 2e+20}, "seebeck_coefficient_at_that_power_factor_microvolt_per_K": {"300 K": 167, "600 K": 174, "900 K": 177}, "gap_of_these_bands_eV": 0.81}, "ground_state": {"method": "r²SCAN+rVV10", "program": "dft", "energy_above_hull_meV_per_atom": 29, "magnetic_order": "none"}, "notes_on_the_results": {"notes": ["The undoped crystal's own electrons and holes change the coefficient by 10 μV/K or more up to 10¹⁸ per cm³ at 900 K, and the second set's often at heavier doping and lower temperature too. Those values hang on the gap, and on giving electrons and holes the same relaxation time. r²SCAN usually makes a gap too narrow. HSE06 gives these bands a gap of 1.21 eV.", "The bands have a gap of 0.81 eV, against a gap of 0.86 eV without spin–orbit coupling.", "Within 0.3 eV of their top, the valence bands have maxima at Γ (one valley).", "The sums count the calculated bands' states within 1.2 eV of the band edges, with BoltzTraP2's limit on the Fermi function's argument (fd._FD_XMAX) set to 60. For the second set, our script finds the mean squared velocity at each energy in bins of 0.005 meV, on up to eight randomly shifted k-meshes.", "BoltzTraP2 interpolated the bands from 222 k-points that symmetry leaves distinct, and misses further points near the edges by about 1 meV. The crystal's lattice planes lie up to 10.7 Å apart, so each k-point near a band edge was put on a line of 16 across the zone, at right angles to those planes. As a check, the sums were repeated with lines of half as many, and with a Fourier series that is smoother from one line to the next, each time with other random shifts. That changes the given tables of Seebeck coefficients and conductivities by 5% or less, with a coefficient's size taken as at least 86 μV/K and at most 500. Any that it changes by over 5%, or doesn't give, is null, as is an axis's coefficient wherever its conductivity is. So is any mass or power factor that rests on one, or itself changes by over 10%, or whose best doping isn't settled.", "The undoped values hang on the gap, and the coefficient above all on the assumption that electrons and holes have the same relaxation time. At 600 K they hold only for a perfect crystal, since a real one's defects can outnumber so few carriers. At 300 K so few carriers cross the gap that they aren't given.", "The values without an axis are for grains of all orientations side by side. It can conduct under 5% as well along b as it does at best, so the coefficient there is of little use, and a few carriers of the other sign can set it."]}, "run_times": {"this_property": ["r²SCAN single point, 2 runs (10 atoms): 22 s (40 k-points) and 48 s (200 k-points) on 4 vCPUs (Intel Xeon).", "r²SCAN single point with band energies (10 atoms, 80 k-points, bands at 108 k-points): 19 s on 16 vCPUs (Intel Xeon).", "r²SCAN single point with band energies (10 atoms, 80 k-points, bands at 16 k-points): 49 s on 4 vCPUs (Intel Xeon).", "r²SCAN+SOC single point with band energies, 4 runs (10 atoms, 80 k-points): from 24 s (bands at 4 k-points) to 45 s (bands at 50 k-points) on 16 vCPUs (AMD EPYC), summing to 2.6 min.", "r²SCAN+SOC single point with band energies (10 atoms, 80 k-points, bands at 108 k-points): 4.7 min on 4 vCPUs (Intel Xeon).", "BoltzTraP2, band interpolation and Boltzmann transport, 3 runs (10 atoms, 12 bands): from 42 s to 60 s (both of those: 222 irreducible k-points) on 4 vCPUs (AMD EPYC), summing to 2.6 min.", "BoltzTraP2, band interpolation and search for valleys (10 atoms, 12 bands, 120 irreducible k-points): 13 s on 4 vCPUs (Intel Xeon).", "Together these used 84 vCPU-minutes."]}}